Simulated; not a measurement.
{"formula": "WOCl4", "space_group": "I4", "property": "electronic permittivity and Born charges", "method": {"name": "HSE06 perturbation theory, with the ions held, on the structure from r²SCAN+rVV10", "program": "dft", "known_error": "In our tests of HSE06 on 19 crystals without moments, the electronic permittivity was typically 2% from the measured one, and at worst 35% too low."}, "notes": ["The indices and the reflectance, at normal incidence, hold well below the gap and above the vibrations, and the polarisability is by Clausius and Mossotti's relation. A single permittivity is a mean over directions, and the single index and the reflectance follow from the mean electronic permittivity. The principal indices are listed lowest first, and the birefringence is their spread.", "Tensors have x along a and y in the plane of a and b, and a Born tensor is that of the atom at its site's listed position, with a row for each direction of the field.", "The structure's stability wasn't tested in HSE06.", "The values leave out spin–orbit coupling.", "The remaining notes are on the crystal's structure and ground state.", "The gap of a halide in r²SCAN+rVV10 is typically 25 to 35% too narrow, by our tests."], "caution": "The crystal's structure or ground state is in some doubt; see the notes after the results.", "values": {"electronic_permittivity": 3.87, "refractive_index": 1.97, "principal_refractive_indices": [1.897, 2.0, 2.0], "birefringence": 0.104, "reflectance_below_the_gap": 0.106, "electronic_polarisability_Å3_per_formula_unit": 16.2, "electronic_permittivity_tensor": [[4.0, 0, 0], [0, 4.0, 0], [0, 0, 3.6]], "born_charges_e": [{"site": "W", "mean": 6.07, "tensor": [[5.87, -0.04, 0], [0.04, 5.87, 0], [0, 0, 6.46]]}, {"site": "O", "mean": -2.16, "tensor": [[-0.62, 0.03, 0], [-0.03, -0.62, 0], [0, 0, -5.24]]}, {"site": "Cl", "mean": -0.98, "tensor": [[-0.59, 0.46, 0.07], [0.46, -2.04, -0.25], [0.02, -0.11, -0.31]]}]}, "structure": {"cell": {"a": 8.429, "c": 3.901}, "sites": [["W", "2a", 0, 0, 0], ["O", "2a", 0, 0, 0.4438], ["Cl", "8c", 0.0705, 0.7396, 0.9256]], "relaxed_in": "r²SCAN+rVV10", "starting_structure": "a measured one from the Crystallography Open Database"}, "ground_state": {"method": "r²SCAN+rVV10", "program": "dft", "energy_above_hull_meV_per_atom": 0, "magnetic_order": "none"}, "notes_on_the_results": {"notes": ["The remaining notes are on the crystal's structure and ground state.", "Learned potentials relaxed some other structures of this formula and put them higher, and DFT didn't calculate them, so one may still be lower."]}, "run_times": {"this_property": ["HSE06 single point (6 atoms, 45 k-points): 9 s on 16 vCPUs (AMD EPYC).", "HSE06 DFPT permittivity and Born charges with their ground state (6 atoms, 45 k-points, further k-points of its own for the field's response): 38 s on 16 vCPUs (AMD EPYC).", "Together these used 13 vCPU-minutes."]}}